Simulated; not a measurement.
{"formula": "MgZrO3", "space_group": "R3c", "property": "dielectric response", "method": {"name": "r²SCAN perturbation theory, at 0 K", "program": "dft", "known_error": "In our tests against measurements, in r²SCAN, electronic permittivities under 5, in transition metals' compounds, were typically 10% off (4 crystals), and static ones under 20 were 4% off (85, mostly measured at room temperature)."}, "notes": ["The indices and the reflectance, at normal incidence, hold well below the gap and above the vibrations, and the polarisability is by Clausius and Mossotti's relation. A single permittivity is a mean over directions, and the single index and the reflectance follow from the mean electronic permittivity. The principal indices are listed lowest first, and the birefringence is their spread.", "Tensors have x along a and y in the plane of a and b, and a Born tensor is that of the atom at its site's listed position, with a row for each direction of the field.", "The listed frequencies are harmonic, at Γ and transverse, with each degenerate set given once. Stability away from Γ wasn't calculated.", "The static permittivity is for a cell that keeps its shape, so it leaves out any part from a piezoelectric strain.", "The remaining notes are on the crystal's structure and ground state.", "The gap in r²SCAN is typically 20 to 30% too narrow, by our tests."], "caution": "The crystal's structure or ground state is in some doubt; see the notes after the results.", "values": {"static_permittivity": 18.3, "electronic_permittivity": 4.02, "ionic_permittivity": 14.3, "refractive_index": 2.0, "principal_refractive_indices": [1.978, 2.017, 2.017], "birefringence": 0.038, "reflectance_below_the_gap": 0.112, "electronic_polarisability_Å3_per_formula_unit": 6.88, "static_permittivity_tensor": [[18.1, 0, 0], [0, 18.1, 0], [0, 0, 18.6]], "electronic_permittivity_tensor": [[4.07, 0, 0], [0, 4.07, 0], [0, 0, 3.91]], "born_charges_e": [{"site": "Mg", "mean": 2.07, "tensor": [[2.12, 0.23, 0], [-0.23, 2.12, 0], [0, 0, 1.97]]}, {"site": "Zr", "mean": 5.34, "tensor": [[5.44, 0.71, 0], [-0.71, 5.44, 0], [0, 0, 5.14]]}, {"site": "O", "mean": -2.47, "tensor": [[-1.91, 0.14, 0.13], [0.13, -3.13, -1.03], [0.22, -1.04, -2.37]]}], "infrared_active_frequencies_cm-1": [220, 248, 255, 297, 306, 309, 362, 401, 434, 451, 510, 544, 569], "permittivity_that_each_adds": [1.9, 2.8, 2.75, 0.0, 1.38, 0.36, 1.33, 1.89, 0.43, 0.04, 0.69, 0.62, 0.08], "other_optical_frequencies_cm-1": [199, 341, 421, 513, 739], "highest_polar_longitudinal_frequency_cm-1": 757}, "structure": {"cell": {"a": 5.288, "c": 14.237}, "sites": [["Mg", "6a", 0, 0, 0], ["Zr", "6a", 0, 0, 0.2119], ["O", "18b", 0.0326, 0.3642, 0.2724]], "relaxed_in": "r²SCAN", "starting_structure": "a calculated one from the Alexandria database"}, "ground_state": {"method": "r²SCAN", "program": "dft", "energy_above_hull_meV_per_atom": 48, "magnetic_order": "none"}, "notes_on_the_results": {"notes": ["Of the 14.3 that the ions add to the mean permittivity, 2.80 comes from the vibration at 248 cm⁻¹ (kinetic energy 47% O, 42% Zr and 12% Mg), 2.75 from that at 255 cm⁻¹ (67% O, 23% Mg and 10% Zr) and 1.90 from that at 220 cm⁻¹ (78% Zr and 16% O). The polar vibrations' mean frequency, weighted by what each adds and taken over inverse squares, is 286 cm⁻¹.", "The lowest optical vibration's kinetic energy is 63% Zr and 34% Mg, and the highest one's 100% O.", "The remaining notes are on the crystal's structure and ground state.", "Learned potentials relaxed some other structures of this formula and put them higher, and DFT didn't calculate them, so one may still be lower."]}, "run_times": {"this_property": ["r²SCAN DFPT Γ-point phonons, permittivity and Born charges with their ground state (10 atoms, 108 k-points, further k-points of its own for the field's response): 23 s on 4 vCPUs (AMD EPYC 9R45)."]}}